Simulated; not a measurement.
{"material": "amorphous SiO₂/largely crystalline HfO₂ with an oxide layer of 50% B and 50% Ba, at 10.9×10¹⁴ cations/cm²", "family": "thinner and thicker dipole layers between amorphous silica and largely crystalline hafnia", "design": {"dopant": "B", "codopant": "Ba", "share": 50, "cations": 12}, "added_cations_1e14_per_cm2": {"B": 5.44, "Ba": 5.44}, "method": "Learned potentials made this structure. NEP89 quenched the two films, and PET-MAD relaxed them, and then, with every mass set to 25 u, melted the middle of the stack at 5000 K, held it at 3200 K for 4.5 ps, cooled it to 1400 K in 9 ps and then to 100 K, and relaxed it. r²SCAN at 500 eV (PAW, Γ point, dipole correction) then relaxed it for up to 12 steps, towards 0.12 eV/Å. Atoms tagged 0 stayed where the potentials put them, and those tagged 2 moved as one body. The undoped stacks' and crystalline oxides' values were calculated beforehand in the DFT code, with the same PAW files. A threshold shift is the vacuum step of a blank, which is the same stack with a layer of HfO₂, less this stack's. The blank's layer has as many cations as this one. What HSE06 adds to the blank is taken from a blank with eight. No cell was tested for whether bonds still join the silica to the hafnia.", "check_against_measurements": "At this dose the method failed its check. With La, Al and Y, mean shifts from the blank were 0.37 V off, where predicting no shift gives 0.29, though the three came out in the measured order. From the stack with no layer, which wasn't the check's zero, they were 0.20 V off. The measured values were interpolated or scaled from other doses, and the other elements and quantities are unchecked at this one. No measured shift was compared for B. No measured shift was compared for Ba.", "limits": "There is no silicon channel, gate metal or fixed charge, and the layer was put at the interface by hand. The potentials have no explicit long-range electrostatics. PET-MAD's energies favour large dipoles more than r²SCAN's do, so it probably exaggerates differences between layers. The slab's free faces can set its gap. The melt's height is fixed by an assumed volume for each oxide, which the added thickness mostly repeats.", "note": "This is one small glass. Its step scatters from glass to glass by 0.6 to 1.2 V, depending on the layer, so only the mean of many is a prediction. A state's shares are as the DFT code divides it among the atoms, and another division would give other shares.", "zero_of_the_shifts": "The blank only adds HfO₂ to HfO₂, which should shift nothing, yet its vacuum step lies 0.41 ± 0.05 V from that of the stack with no layer, for an unknown cause. So the zero of these shifts is unsure by about that much, and those from the blank were mostly more negative than the measured ones.", "threshold_shift_of_all_cells_V": {"mean": -1.171, "standard_error": 0.091, "cells": 126, "mean_from_the_stack_with_no_layer": -0.758}, "r2SCAN": {"vacuum_step_hafnia_less_silica_eV": 0.063, "slab_gap_eV": 3.91, "highest_filled_state_shares": {"Si": 0.0, "O": 0.95, "Hf": 0.05, "Ba": 0.0, "B": 0.0}, "lowest_empty_state_shares": {"Si": 0.13, "O": 0.61, "Hf": 0.03, "Ba": 0.21, "B": 0.01}, "threshold_shift_V": -1.726, "largest_force_left_eV_per_angstrom": 0.115, "dopants": {"B": {"effective_coordination_number": 3.26, "oxygen_bond_angstrom": 1.412, "share_of_its_oxygens_on_Si": 0.18, "share_of_its_oxygens_on_Hf": 0.53}, "Ba": {"effective_coordination_number": 5.81, "oxygen_bond_angstrom": 2.732, "share_of_its_oxygens_on_Si": 0.37, "share_of_its_oxygens_on_Hf": 0.44}}, "Si_O_Si_bridges": 44, "oxygens_on_one_Si": 8, "O_O_bonds": 0}, "structure_from_the_learned_potentials": {"cell_angstrom": [10.5, 10.5, 31.0], "elements": "Si O O Si O O O O O O O O O O Si O O O O Si O Si O Si O O O Si O O Si O Si Si O O O O O Si O O Si Si Si Si Si O O O O O O Si Si O O O Si Si Si Si O O O O O O Si Si O O O O O Hf O O Hf Hf O O O Hf Hf O Hf O Hf O O Hf O O O O O O O O O O Hf Hf O Hf O Hf Hf Hf O O Hf O O O O O O O O Hf O O O O O O Hf O O Hf O Hf Hf O Hf O Hf Hf Hf O O O O O O Ba O O O O B B O B Ba O B Ba O B Ba O B O Ba Ba O O O", "tags": "011000001100101101111111010100100110011011101011111001101100001100000110122221121212221222111222221221211121111121112211121121211222111122212122111111111111111111111111111", "positions_angstrom": [[5.218, 5.362, 8.237], [2.895, 8.193, 18.061], [8.366, 3.849, 9.588], [4.324, 3.213, 6.348], [1.137, 1.319, 6.163], [6.629, 0.207, 6.366], [0.399, 10.289, 8.318], [4.559, 6.758, 7.678], [0.522, 4.344, 9.749], [2.526, 1.409, 12.724], [2.836, 3.386, 5.706], [2.194, 7.564, 6.893], [1.388, 6.114, 11.926], [7.838, 1.337, 8.483], [1.024, 2.844, 9.476], [9.534, 6.19, 10.328], [4.456, 1.588, 6.476], [9.134, 9.306, 10.096], [6.293, 6.95, 11.682], [6.358, 3.17, 15.095], [5.194, 5.467, 9.823], [4.385, 9.845, 9.664], [0.883, 8.102, 10.173], [6.253, 2.748, 11.94], [0.028, 6.51, 5.745], [7.742, 2.739, 15.78], [10.154, 7.907, 7.899], [0.221, 6.938, 11.153], [5.563, 3.87, 5.472], [4.366, 4.037, 7.77], [1.839, 2.453, 13.85], [4.326, 9.26, 6.525], [7.028, 4.199, 6.173], [9.564, 4.918, 9.346], [6.234, 7.056, 14.603], [3.38, 8.829, 8.89], [7.637, 2.713, 6.382], [5.464, 9.169, 10.645], [3.383, 0.206, 10.61], [1.472, 2.885, 6.442], [3.974, 5.7, 12.178], [7.632, 9.228, 12.21], [6.165, 8.541, 11.965], [0.607, 7.782, 6.575], [2.548, 5.501, 12.934], [0.201, 0.11, 6.696], [9.198, 9.188, 11.746], [6.302, 4.351, 11.838], [0.26, 2.468, 14.005], [6.432, 2.434, 13.539], [5.296, 8.85, 13.28], [1.792, 2.91, 8.034], [9.182, 0.542, 6.385], [5.414, 5.632, 11.41], [8.459, 2.225, 9.722], [9.522, 5.233, 7.795], [7.5, 2.006, 11.095], [2.242, 2.565, 10.482], [10.381, 8.952, 9.131], [7.81, 1.194, 6.881], [5.103, 0.162, 6.918], [3.623, 8.076, 7.464], [10.114, 1.972, 9.733], [10.091, 10.283, 12.458], [5.194, 0.178, 8.525], [0.514, 9.245, 5.861], [6.644, 5.122, 7.468], [0.252, 3.848, 5.969], [9.777, 5.136, 6.207], [3.273, 1.659, 11.308], [2.353, 3.957, 13.354], [8.309, 4.967, 5.486], [1.62, 7.486, 20.312], [5.454, 8.482, 23.704], [5.455, 5.763, 23.519], [1.957, 7.018, 25.101], [1.956, 5.764, 23.519], [5.034, 4.373, 19.633], [9.002, 5.748, 20.809], [5.452, 1.762, 25.093], [2.554, 1.865, 15.17], [3.702, 0.469, 25.457], [3.746, 7.043, 21.658], [7.203, 9.6, 23.99], [0.204, 4.355, 24.007], [1.951, 3.238, 23.711], [2.003, 5.863, 21.467], [7.2, 2.91, 25.527], [8.95, 1.762, 25.095], [8.953, 3.241, 23.714], [9.84, 5.982, 18.895], [3.788, 1.289, 16.637], [7.236, 9.785, 21.712], [7.202, 8.164, 25.523], [1.947, 0.514, 23.506], [8.957, 5.769, 23.525], [8.95, 0.516, 23.506], [1.955, 8.484, 23.703], [8.265, 9.189, 19.088], [0.201, 2.909, 25.528], [5.452, 0.512, 23.505], [3.919, 1.789, 21.114], [3.703, 4.352, 24.0], [2.033, 0.669, 21.448], [2.188, 5.082, 19.471], [5.302, 5.742, 21.075], [3.705, 8.166, 25.522], [3.336, 3.353, 19.913], [1.126, 6.669, 18.521], [0.986, 1.134, 18.62], [2.22, 10.168, 19.761], [3.528, 4.472, 21.78], [5.454, 7.016, 25.102], [2.125, 10.362, 17.15], [1.552, 6.09, 16.504], [8.282, 3.77, 19.978], [7.2, 0.468, 25.462], [3.707, 5.721, 25.474], [9.499, 7.626, 21.078], [7.074, 6.678, 20.524], [3.676, 9.829, 21.889], [3.704, 9.601, 23.986], [6.772, 2.11, 20.885], [0.743, 7.834, 15.034], [7.204, 5.721, 25.48], [3.065, 2.274, 18.176], [8.954, 8.487, 23.712], [0.406, 9.957, 21.917], [9.173, 9.546, 20.928], [5.454, 3.237, 23.708], [0.212, 5.722, 25.483], [1.95, 1.762, 25.094], [6.256, 8.304, 17.433], [5.53, 0.587, 21.427], [3.441, 8.512, 20.2], [8.186, 5.903, 15.474], [0.205, 9.603, 23.988], [0.199, 0.468, 25.463], [8.956, 7.019, 25.108], [6.526, 8.351, 19.404], [7.203, 4.355, 24.005], [0.185, 4.964, 21.746], [3.701, 2.91, 25.523], [0.208, 8.165, 25.521], [0.629, 8.582, 17.803], [4.822, 7.108, 19.473], [4.682, 8.628, 15.597], [7.916, 1.638, 18.368], [9.863, 7.764, 12.246], [5.218, 9.789, 19.875], [5.296, 0.041, 17.01], [2.516, 6.404, 14.305], [5.714, 9.307, 16.443], [5.765, 8.45, 14.62], [10.284, 2.034, 17.408], [1.534, 6.807, 15.305], [2.005, 9.269, 13.378], [4.786, 2.242, 11.437], [6.954, 5.946, 14.959], [8.568, 0.904, 14.087], [5.085, 2.664, 15.927], [7.349, 3.381, 20.88], [4.487, 6.315, 16.898], [6.147, 4.776, 14.889], [1.904, 9.087, 17.651], [7.014, 4.386, 21.814], [10.043, 4.076, 16.022], [8.857, 8.124, 16.542], [9.952, 0.494, 19.671], [1.489, 2.259, 20.301], [6.739, 9.398, 15.292]]}, "structure_after_r2SCAN": {"cell_angstrom": [10.5, 10.5, 31.0], "elements": "Si O O Si O O O O O O O O O O Si O O O O Si O Si O Si O O O Si O O Si O Si Si O O O O O Si O O Si Si Si Si Si O O O O O O Si Si O O O Si Si Si Si O O O O O O Si Si O O O O O Hf O O Hf Hf O O O Hf Hf O Hf O Hf O O Hf O O O O O O O O O O Hf Hf O Hf O Hf Hf Hf O O Hf O O O O O O O O Hf O O O O O O Hf O O Hf O Hf Hf O Hf O Hf Hf Hf O O O O O O Ba O O O O B B O B Ba O B Ba O B Ba O B O Ba Ba O O O", "tags": "011000001100101101111111010100100110011011101011111001101100001100000110122221121212221222111222221221211121111121112211121121211222111122212122111111111111111111111111111", "positions_angstrom": [[5.218, 5.362, 8.237], [2.769, 8.492, 17.854], [8.407, 3.838, 9.578], [4.324, 3.213, 6.348], [1.137, 1.319, 6.163], [6.629, 0.207, 6.366], [0.399, 10.289, 8.318], [4.559, 6.758, 7.678], [0.55, 4.304, 9.757], [2.611, 1.481, 12.706], [2.836, 3.386, 5.706], [2.194, 7.564, 6.893], [1.443, 6.172, 11.87], [7.838, 1.337, 8.483], [1.028, 2.8, 9.472], [9.594, 6.191, 10.312], [4.456, 1.588, 6.476], [9.146, 9.322, 10.095], [6.429, 6.937, 11.71], [6.335, 3.34, 14.924], [5.244, 5.52, 9.807], [4.434, 9.797, 9.66], [0.904, 8.13, 10.14], [6.272, 2.751, 11.869], [0.028, 6.51, 5.745], [7.732, 2.976, 15.612], [10.154, 7.907, 7.899], [0.253, 6.989, 11.143], [5.563, 3.87, 5.472], [4.366, 4.037, 7.77], [1.859, 2.608, 13.703], [4.326, 9.26, 6.525], [7.028, 4.199, 6.173], [9.606, 4.91, 9.352], [6.015, 7.194, 14.606], [3.38, 8.829, 8.89], [7.637, 2.713, 6.382], [5.569, 9.04, 10.499], [3.51, 0.121, 10.708], [1.472, 2.885, 6.442], [4.06, 5.818, 12.124], [7.656, 9.261, 12.195], [6.232, 8.538, 11.891], [0.607, 7.782, 6.575], [2.628, 5.607, 12.854], [0.201, 0.11, 6.696], [9.234, 9.225, 11.757], [6.359, 4.346, 11.742], [0.277, 2.671, 13.75], [6.389, 2.45, 13.465], [5.248, 8.916, 13.108], [1.792, 2.91, 8.034], [9.182, 0.542, 6.385], [5.5, 5.663, 11.392], [8.48, 2.216, 9.714], [9.522, 5.233, 7.795], [7.53, 1.993, 11.075], [2.269, 2.435, 10.407], [10.381, 8.952, 9.131], [7.81, 1.194, 6.881], [5.103, 0.162, 6.918], [3.623, 8.076, 7.464], [10.122, 1.94, 9.721], [10.116, 10.33, 12.451], [5.194, 0.178, 8.525], [0.514, 9.245, 5.861], [6.644, 5.122, 7.468], [0.252, 3.848, 5.969], [9.777, 5.136, 6.207], [3.336, 1.626, 11.273], [2.456, 4.047, 13.176], [8.309, 4.967, 5.486], [1.455, 7.863, 20.085], [5.286, 8.888, 23.464], [5.287, 6.169, 23.28], [1.789, 7.424, 24.861], [1.788, 6.17, 23.28], [4.853, 4.803, 19.388], [8.833, 6.133, 20.588], [5.284, 2.168, 24.853], [2.502, 2.117, 15.083], [3.534, 0.875, 25.218], [3.566, 7.439, 21.467], [7.035, 10.006, 23.75], [0.036, 4.761, 23.767], [1.783, 3.643, 23.471], [1.836, 6.257, 21.248], [7.033, 3.316, 25.287], [8.783, 2.168, 24.856], [8.786, 3.647, 23.474], [9.669, 6.373, 18.653], [3.75, 1.58, 16.517], [7.06, 10.154, 21.431], [7.035, 8.57, 25.284], [1.779, 0.92, 23.266], [8.79, 6.175, 23.286], [8.783, 0.921, 23.267], [1.788, 8.89, 23.463], [8.102, 9.602, 18.843], [0.034, 3.315, 25.289], [5.284, 0.918, 23.266], [3.749, 2.188, 20.928], [3.536, 4.758, 23.76], [1.867, 1.058, 21.215], [2.023, 5.448, 19.269], [5.139, 6.141, 20.884], [3.537, 8.572, 25.282], [3.184, 3.736, 19.722], [0.98, 7.002, 18.318], [0.887, 1.459, 18.365], [2.058, 10.534, 19.528], [3.369, 4.867, 21.559], [5.287, 7.422, 24.862], [2.078, 10.651, 16.905], [1.514, 6.245, 16.397], [8.099, 4.178, 19.72], [7.033, 0.874, 25.222], [3.539, 6.127, 25.235], [9.343, 8.016, 20.812], [6.921, 7.074, 20.343], [3.506, 10.227, 21.653], [3.537, 10.007, 23.746], [6.592, 2.51, 20.621], [0.773, 7.931, 14.846], [7.037, 6.127, 25.24], [3.025, 2.596, 18.014], [8.787, 8.893, 23.472], [0.247, 10.346, 21.676], [9.032, 9.933, 20.691], [5.286, 3.642, 23.468], [0.044, 6.128, 25.243], [1.783, 2.168, 24.854], [6.104, 8.579, 17.282], [5.36, 0.99, 21.189], [3.275, 8.89, 20.001], [8.103, 6.134, 15.241], [0.038, 10.009, 23.748], [0.031, 0.874, 25.223], [8.789, 7.425, 24.868], [6.377, 8.77, 19.257], [7.036, 4.761, 23.765], [0.017, 5.358, 21.507], [3.534, 3.316, 25.284], [0.041, 8.571, 25.282], [0.515, 8.925, 17.528], [4.689, 7.519, 19.324], [4.538, 8.907, 15.41], [7.825, 1.97, 18.151], [9.853, 7.778, 12.215], [5.036, 10.209, 19.633], [5.269, 0.322, 16.782], [2.567, 6.464, 14.246], [5.623, 9.559, 16.268], [5.658, 8.612, 14.501], [10.21, 2.28, 17.066], [1.538, 6.912, 15.18], [2.399, 9.42, 13.611], [4.821, 2.272, 11.312], [6.851, 6.115, 14.777], [8.714, 1.086, 14.057], [5.068, 2.94, 15.82], [7.169, 3.781, 20.621], [4.409, 6.52, 16.877], [6.147, 4.912, 14.561], [1.807, 9.39, 17.412], [6.837, 4.771, 21.571], [9.993, 4.362, 15.734], [8.705, 8.319, 16.417], [9.845, 0.858, 19.41], [1.339, 2.628, 20.03], [6.647, 9.547, 15.117]]}, "run_times": ["melt and quench of 2 cells with the learned potential PET-MAD, 64 runs (171 atoms): 2,115 to 7,243 s each on 4 vCPUs (AMD EPYC, Intel Xeon).", "r²SCAN relaxation, 126 runs (171 atoms): 145 to 894 s each on 16 vCPUs (AMD EPYC, Intel Xeon).", "HSE06 single point, 4 runs (171 atoms): 556 to 896 s each on 16 vCPUs (AMD EPYC, Intel Xeon)."]}